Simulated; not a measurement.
{"formula": "La2Mn3Cu9P7", "space_group": "P-6", "property": "magnetic ground state among collinear orders", "method": {"name": "r²SCAN", "program": "dft", "known_error": "On metals of V to Ni other than oxides and halides in our tests, it told rightly whether a magnet has a net moment or is an antiferromagnet in 82 of 96, made strong magnets' net moments 14% too large on average, and gave moments to 13 of 22 that have no magnetic order. Its competing phases and elements may have used one too. Put on one zero, their energies agreed within 0.13 meV per atom in nine of ten, but about one magnetic run in fifty ended in another state."}, "notes": ["The moments are spins alone, and a site's is that within a sphere whose radius is about 0.4 of its atom's shortest bond.", "A label such as Cu1 counts that element's sites, in the structure's order.", "Moments that are too large can reverse the polarisation's sign, as they do in iron.", "In our tests r²SCAN made most magnetic metals' net moments too large, a few by over half. A weak moment can be several times too large, and even a large one may not be real."], "caution": "Some of these results are doubtful; see the notes after them.", "values": {"magnetic_order": "ferrimagnetic", "kind_of_order_is_decided_in_this_method": false, "net_moment_μB_per_formula_unit": 4.83, "magnetisation_T": 0.18, "site_moments_μB": {"Mn": [3.96, -3.88], "Cu1": [0.03, -0.01], "Cu2": [0.03, 0.0], "Cu3": [0.05, 0.01], "P1": 0.04, "P3": [0.04, -0.01]}, "spin_polarisation_at_fermi_level_percent": -5, "list_of_orders": [{"order": "the ground state's order (spins opposed in 2/3 of the Mn–Mn pairs at 3.20 Å, none at 3.90 Å and 2/3 at 6.43 Å)", "energy_meV_per_magnetic_atom": -134}, {"order": "spins opposed in 2/3 of the Mn–Mn pairs at 3.20 Å, none at 3.90 Å and none at 6.43 Å", "energy_meV_per_magnetic_atom": -132}, {"order": "spins opposed in none of the Mn–Mn pairs at 3.20 Å, all at 3.90 Å and 2/3 at 6.43 Å", "energy_meV_per_magnetic_atom": -112}, {"order": "spins opposed in none of the Mn–Mn pairs at 3.20 Å, all at 3.90 Å and none at 6.43 Å", "energy_meV_per_magnetic_atom": -106}, {"order": "parallel spins", "energy_meV_per_magnetic_atom": 0}]}, "structure": {"cell": {"a": 9.596, "c": 3.894}, "sites": [["La", "1a", 0, 0, 0], ["La", "1d", "1/3", "2/3", 0.5], ["Mn", "3j", 0.4497, 0.212, 0], ["Cu", "3j", 0.0888, 0.7098, 0], ["Cu", "3k", 0.0345, 0.2811, 0.5], ["Cu", "3k", 0.5078, 0.4532, 0.5], ["P", "1f", "2/3", "1/3", 0.5], ["P", "3j", 0.076, 0.4464, 0], ["P", "3k", 0.2517, 0.2195, 0.5]], "relaxed_in": "r²SCAN", "starting_structure": "a measured one from the Crystallography Open Database"}, "ground_state": {"method": "r²SCAN", "program": "dft", "energy_above_hull_meV_per_atom": 0}, "notes_on_the_results": {"notes": ["By their coarse meshes of k-points, the list's energies can be several meV off.", "The polarisation is averaged over about 0.1 eV, and is negative since it favours the minority spin.", "The magnetic order is undecided, since the lowest states are too close to rank with confidence. One of them has opposed spins and no net moment, and the values are for another. Spins are opposed in 2/3 of the Mn–Mn pairs at 3.13 Å and in none at 3.89 Å.", "This is the lowest state found from eight collinear starts. The list's distances and energies, per Mn, are from rougher runs with fewer k-points, on the structure relaxed from parallel spins. With the two compared states relaxed and with the full k-points, this state lies 140 meV per Mn below parallel spins. The list leaves out further states, from −95 up.", "By our own fit to the orders' energies, the Mn–Mn pairs at 3.20 Å favour opposed spins, yet this order has 1/3 of them parallel. So a non-collinear order, which this search leaves out, is likely to be lower.", "In its magnetic order, a distortion shifts atoms by up to 0.03 Å, which is averaged out in the structure that is given."]}}